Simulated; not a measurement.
{"material": "amorphous SiO₂/largely crystalline HfO₂ with an oxide layer of 50% Ba and 50% Dy", "family": "dipole layers between amorphous silica and largely crystalline hafnia", "design": {"dopant": "Dy", "codopant": "Ba", "share": 50}, "added_cations_1e14_per_cm2": {"Ba": 3.63, "Dy": 3.63}, "method": "Learned potentials made this structure. NEP89 quenched the two films, and PET-MAD relaxed them, and then, with every mass set to 25 u, melted the middle of the stack at 5000 K, held it at 3200 K for 4.5 ps, cooled it to 1400 K in 9 ps and then to 100 K, and relaxed it. r²SCAN in our DFT code at 500 eV (PAW, Γ point, dipole correction) then relaxed it for up to 12 steps, towards 0.12 eV/Å. Atoms tagged 0 stayed where the potentials put them, and those tagged 2 moved as one body. The undoped stacks' and crystalline oxides' values were calculated beforehand in our DFT code, with the same PAW files. A threshold shift is the vacuum step of a blank, which is the same stack with a layer of HfO₂, less this stack's. The learned potential is poor for open 4f shells, so it melted Y in place of Dy, and only the DFT relaxation tells the two apart. There Dy is trivalent, with its 4f electrons held in the core, so their levels are left out of the gap.", "check_against_measurements": "This method missed its check: for six elements, differences between mean shifts were 0.32 V off, where 0.25 was allowed and predicting no change gives 0.44. That supports a large change's direction, and not its size. The other quantities are unchecked. No measured shift was compared for Ba. Measured with Dy alone, in other stacks: about −0.25 V from a 1 nm cap, of which an unknown share reached the interface (Van Elshocht et al., Journal of Vacuum Science and Technology B 27, 209, 2009).", "limits": "There is no silicon channel, gate metal or fixed charge, and the layer was put at the interface by hand. The potentials have no explicit long-range electrostatics. PET-MAD's energies favour large dipoles more than r²SCAN's do, so it probably exaggerates differences between layers. The slab's free faces can set its gap. The melt's height is fixed by an assumed volume for each oxide, which the added thickness mostly repeats.", "note": "This is one small glass. Its step scatters from glass to glass by 0.6 to 1.2 V, depending on the layer, so only the mean of many is a prediction. A state's shares are as our DFT code divides it among the atoms, and another division would give other shares.", "caution": "Some of these results are doubtful; see the notes after them.", "zero_of_the_shifts": "The blank only adds HfO₂ to HfO₂, which should shift nothing, yet its vacuum step lies 0.26 ± 0.05 V from that of the stack with no layer, for an unknown cause. So the zero of these shifts is unsure by about that much, and those from the blank were mostly more negative than the measured ones.", "threshold_shift_of_all_cells_V": {"mean": -0.98, "standard_error": 0.08, "cells": 128, "mean_from_the_stack_with_no_layer": -0.715}, "r2SCAN": {"vacuum_step_hafnia_less_silica_eV": -0.191, "slab_gap_eV": 4.233, "highest_filled_state_shares": {"O": 0.95, "Si": 0.0, "Hf": 0.04, "Dy": 0.01, "Ba": 0.0}, "lowest_empty_state_shares": {"O": 0.41, "Si": 0.0, "Hf": 0.56, "Dy": 0.03, "Ba": 0.0}, "threshold_shift_V": -1.435, "largest_force_left_eV_per_angstrom": 0.077, "dopants": {"Ba": {"effective_coordination_number": 5.93, "oxygen_bond_angstrom": 2.75, "share_of_its_oxygens_on_Si": 0.83, "share_of_its_oxygens_on_Hf": 0.42}, "Dy": {"effective_coordination_number": 5.32, "oxygen_bond_angstrom": 2.275, "share_of_its_oxygens_on_Si": 0.11, "share_of_its_oxygens_on_Hf": 0.89}}, "Si_O_Si_bridges": 40, "oxygens_on_one_Si": 16, "O_O_bonds": 0}, "structure_from_the_learned_potentials": {"cell_angstrom": [10.5, 10.5, 29.0], "elements": "O Si O O O O O O O O O O O Si Si Si O O Si Si O O O O Si Si O Si Si O Si O Si O O O O Si O Si Si O O O Si O O O O O Si O O O O O O O Si O Si O Si O O Si Si Si Si O O O O Hf O O O Hf O O O Hf O O Hf O O Hf Hf O O Hf O O O O Hf O O O O Hf Hf O Hf O Hf Hf O Hf O O O Hf O O Hf O O Hf O O O Hf Hf O Hf O O O O Hf Hf O O Hf O O O O O Hf O O O Dy O O Ba Ba O O O O Ba O O O Dy Dy Ba Dy", "tags": "100110001110111100110010000011100110110001111101011010011110000111001100121121222111221122211111122121222221211212221121221121112212211221112221111111111111111111", "positions_angstrom": [[5.11, 0.179, 12.914], [8.002, 7.991, 5.928], [7.133, 3.147, 7.299], [7.914, 6.57, 9.341], [3.039, 5.591, 10.97], [8.863, 3.274, 5.392], [6.727, 7.056, 5.542], [1.797, 2.548, 8.378], [10.284, 2.116, 12.73], [1.427, 1.368, 17.548], [3.12, 8.026, 9.647], [3.029, 1.208, 6.464], [8.258, 7.413, 12.041], [5.98, 9.545, 12.105], [9.808, 1.79, 14.304], [10.457, 4.441, 14.436], [7.755, 9.486, 5.267], [6.931, 1.698, 5.042], [6.71, 3.115, 10.89], [7.552, 7.467, 13.539], [6.109, 5.636, 7.674], [7.339, 0.576, 7.403], [10.11, 9.304, 12.183], [2.779, 5.827, 8.28], [5.842, 5.8, 6.087], [6.678, 1.872, 8.17], [9.803, 2.257, 7.847], [6.895, 0.259, 5.844], [4.0, 9.428, 9.675], [10.469, 3.483, 10.366], [9.715, 3.402, 11.85], [10.271, 7.116, 8.06], [10.006, 3.238, 6.529], [3.034, 0.07, 10.176], [8.121, 3.226, 11.718], [5.298, 10.439, 5.846], [6.662, 4.463, 9.987], [5.203, 2.823, 16.106], [10.113, 4.796, 6.974], [2.876, 5.554, 6.68], [8.895, 7.682, 8.718], [6.97, 1.943, 9.742], [4.69, 4.255, 15.449], [5.282, 9.256, 10.656], [8.77, 8.861, 11.464], [0.569, 1.092, 15.12], [8.03, 8.326, 7.513], [5.697, 1.602, 15.109], [1.516, 6.285, 6.095], [5.401, 3.045, 11.781], [4.534, 0.664, 14.388], [4.183, 9.732, 8.012], [7.52, 9.9, 11.682], [0.881, 2.665, 5.88], [4.234, 6.1, 5.957], [9.231, 8.74, 9.869], [9.346, 3.245, 14.913], [7.107, 6.089, 14.233], [3.481, 6.399, 9.699], [3.01, 3.944, 6.487], [10.464, 6.344, 6.636], [6.355, 4.455, 5.272], [4.367, 0.51, 7.05], [8.825, 0.528, 14.34], [0.347, 0.995, 9.972], [6.473, 5.826, 9.216], [2.219, 2.569, 6.798], [7.271, 3.165, 5.686], [0.304, 2.344, 9.183], [5.147, 6.554, 9.781], [9.401, 7.14, 5.63], [5.075, 1.674, 7.952], [3.923, 7.137, 20.288], [9.232, 10.033, 23.53], [1.404, 3.73, 14.497], [9.935, 7.77, 18.022], [5.732, 8.569, 22.136], [9.258, 8.378, 19.786], [2.232, 0.792, 21.95], [2.233, 3.317, 22.138], [7.483, 0.826, 23.905], [2.113, 2.485, 15.984], [4.298, 9.872, 15.341], [6.093, 8.249, 13.124], [7.482, 7.451, 22.426], [3.981, 6.077, 23.897], [5.831, 8.441, 18.748], [0.388, 10.127, 17.398], [2.233, 10.034, 23.531], [3.984, 8.885, 23.957], [9.23, 0.786, 21.947], [5.748, 9.953, 19.978], [3.639, 9.837, 20.03], [6.958, 4.782, 19.596], [2.331, 9.199, 17.652], [2.25, 6.567, 18.265], [3.735, 5.495, 16.94], [3.983, 0.827, 23.901], [2.233, 8.567, 22.139], [10.082, 4.678, 12.832], [5.733, 6.043, 21.944], [0.267, 5.94, 17.546], [3.982, 2.202, 22.43], [9.232, 3.312, 22.141], [5.733, 4.786, 23.526], [7.479, 3.636, 23.956], [3.981, 7.453, 22.428], [8.913, 4.22, 19.606], [7.481, 8.885, 23.953], [10.271, 9.515, 14.149], [0.412, 2.113, 20.356], [0.484, 3.634, 23.956], [7.63, 7.288, 20.284], [5.733, 10.035, 23.53], [9.234, 8.564, 22.138], [0.48, 6.075, 23.906], [9.182, 1.121, 19.636], [9.046, 0.162, 17.741], [9.236, 6.036, 21.945], [2.386, 8.276, 19.486], [2.227, 6.041, 21.947], [3.983, 3.636, 23.956], [0.612, 7.622, 20.38], [2.621, 8.714, 15.547], [0.482, 7.447, 22.431], [0.506, 8.793, 15.9], [5.811, 6.481, 19.383], [5.769, 6.211, 17.298], [0.483, 8.883, 23.958], [7.482, 6.078, 23.897], [8.526, 8.367, 14.473], [2.232, 4.785, 23.529], [7.481, 2.199, 22.431], [0.363, 4.937, 19.355], [3.743, 2.586, 20.282], [0.483, 2.199, 22.43], [5.732, 3.319, 22.136], [7.936, 9.937, 20.03], [3.241, 1.631, 14.324], [9.138, 2.737, 18.447], [5.735, 0.793, 21.949], [9.233, 4.784, 23.53], [0.48, 0.824, 23.902], [7.639, 2.318, 20.376], [3.273, 6.867, 15.559], [5.712, 2.964, 19.235], [0.403, 10.023, 19.474], [2.026, 4.318, 17.016], [6.893, 9.901, 16.565], [4.677, 5.38, 12.926], [3.935, 2.323, 16.977], [5.818, 0.825, 18.677], [4.327, 4.887, 18.88], [10.242, 5.617, 15.522], [1.101, 9.63, 8.759], [6.461, 3.242, 17.02], [1.812, 9.245, 13.858], [8.853, 5.332, 17.85], [2.458, 4.804, 20.027], [2.29, 1.09, 19.638], [2.689, 1.971, 11.696], [7.386, 5.137, 16.274]]}, "structure_after_r2SCAN": {"cell_angstrom": [10.5, 10.5, 29.0], "elements": "O Si O O O O O O O O O O O Si Si Si O O Si Si O O O O Si Si O Si Si O Si O Si O O O O Si O Si Si O O O Si O O O O O Si O O O O O O O Si O Si O Si O O Si Si Si Si O O O O Hf O O O Hf O O O Hf O O Hf O O Hf Hf O O Hf O O O O Hf O O O O Hf Hf O Hf O Hf Hf O Hf O O O Hf O O Hf O O Hf O O O Hf Hf O Hf O O O O Hf Hf O O Hf O O O O O Hf O O O Dy O O Ba Ba O O O O Ba O O O Dy Dy Ba Dy", "tags": "100110001110111100110010000011100110110001111101011010011110000111001100121121222111221122211111122121222221211212221121221121112212211221112221111111111111111111", "positions_angstrom": [[5.488, 0.237, 12.577], [8.002, 7.991, 5.928], [7.133, 3.147, 7.299], [7.895, 6.634, 9.379], [3.018, 5.5, 10.954], [8.863, 3.274, 5.392], [6.727, 7.056, 5.542], [1.797, 2.548, 8.378], [10.516, 2.18, 12.494], [1.952, 1.337, 17.078], [3.313, 7.984, 9.696], [3.029, 1.208, 6.464], [8.674, 7.485, 11.835], [6.333, 9.548, 11.883], [10.167, 1.787, 14.067], [10.861, 4.441, 14.152], [7.755, 9.486, 5.267], [6.931, 1.698, 5.042], [6.85, 3.121, 10.848], [8.007, 7.512, 13.339], [6.109, 5.636, 7.674], [7.339, 0.576, 7.403], [10.536, 9.381, 11.843], [2.779, 5.827, 8.28], [5.842, 5.8, 6.087], [6.678, 1.872, 8.17], [9.803, 2.257, 7.847], [6.895, 0.259, 5.844], [4.174, 9.411, 9.69], [10.493, 3.558, 10.197], [9.844, 3.45, 11.702], [10.271, 7.116, 8.06], [10.006, 3.238, 6.529], [3.271, 0.056, 10.283], [8.248, 3.219, 11.689], [5.298, 10.439, 5.846], [6.924, 4.391, 9.846], [5.668, 2.876, 15.711], [10.113, 4.796, 6.974], [2.876, 5.554, 6.68], [8.895, 7.682, 8.718], [6.993, 1.895, 9.74], [5.039, 4.248, 15.059], [5.585, 9.171, 10.47], [9.1, 8.968, 11.309], [1.022, 1.057, 14.669], [8.03, 8.326, 7.513], [6.156, 1.687, 14.689], [1.516, 6.285, 6.095], [5.523, 3.182, 11.703], [4.968, 0.742, 14.039], [4.183, 9.732, 8.012], [7.854, 9.985, 11.52], [0.881, 2.665, 5.88], [4.234, 6.1, 5.957], [9.33, 8.845, 9.696], [9.796, 3.244, 14.742], [7.593, 6.119, 14.0], [3.513, 6.329, 9.715], [3.01, 3.944, 6.487], [10.464, 6.344, 6.636], [6.355, 4.455, 5.272], [4.367, 0.51, 7.05], [9.212, 0.515, 14.109], [0.372, 1.007, 9.953], [6.533, 5.773, 9.204], [2.219, 2.569, 6.798], [7.271, 3.165, 5.686], [0.315, 2.332, 9.145], [5.187, 6.344, 9.878], [9.401, 7.14, 5.63], [5.075, 1.674, 7.952], [4.626, 7.212, 19.791], [9.906, 10.049, 23.008], [1.811, 3.746, 14.109], [10.609, 7.976, 17.583], [6.406, 8.585, 21.615], [9.881, 8.488, 19.368], [2.906, 0.808, 21.428], [2.907, 3.334, 21.616], [8.157, 0.842, 23.384], [2.608, 2.546, 15.641], [4.807, 9.943, 14.989], [6.515, 8.283, 12.938], [8.155, 7.467, 21.904], [4.654, 6.093, 23.376], [6.517, 8.489, 18.24], [0.925, 10.037, 16.993], [2.906, 10.05, 23.009], [4.657, 8.901, 23.436], [9.904, 0.803, 21.425], [6.409, 10.0, 19.474], [4.31, 9.864, 19.539], [7.558, 4.833, 19.097], [2.923, 9.252, 17.234], [2.886, 6.638, 17.79], [4.312, 5.565, 16.558], [4.656, 0.843, 23.379], [2.906, 8.584, 21.617], [10.291, 4.729, 12.631], [6.407, 6.06, 21.423], [0.87, 6.047, 17.171], [4.656, 2.218, 21.909], [9.906, 3.328, 21.62], [6.406, 4.802, 23.005], [8.153, 3.653, 23.434], [4.655, 7.469, 21.906], [9.521, 4.344, 19.218], [8.155, 8.901, 23.431], [10.849, 9.587, 13.803], [1.139, 2.22, 19.828], [1.157, 3.65, 23.434], [8.279, 7.343, 19.795], [6.407, 10.052, 23.008], [9.908, 8.58, 21.616], [1.153, 6.091, 23.384], [9.859, 1.244, 19.087], [9.656, 0.316, 17.228], [9.91, 6.052, 21.424], [3.064, 8.283, 19.051], [2.9, 6.057, 21.426], [4.657, 3.652, 23.434], [1.266, 7.685, 19.878], [3.186, 8.739, 15.134], [1.156, 7.463, 21.91], [1.09, 8.727, 15.456], [6.443, 6.54, 18.903], [6.329, 6.216, 16.84], [1.157, 8.9, 23.436], [8.156, 6.094, 23.376], [9.033, 8.417, 14.202], [2.906, 4.801, 23.008], [8.155, 2.216, 21.91], [0.969, 5.048, 18.94], [4.373, 2.587, 19.778], [1.156, 2.215, 21.908], [6.406, 3.335, 21.614], [8.58, 10.04, 19.521], [3.657, 1.674, 14.013], [9.799, 2.932, 17.971], [6.409, 0.809, 21.427], [9.906, 4.8, 23.008], [1.154, 0.84, 23.38], [8.299, 2.4, 19.867], [3.865, 6.902, 15.083], [6.333, 3.011, 18.786], [0.939, 10.138, 19.056], [2.556, 4.377, 16.658], [7.475, 10.018, 16.07], [4.955, 5.637, 12.778], [4.442, 2.336, 16.628], [6.45, 0.882, 18.19], [4.908, 4.916, 18.459], [10.694, 5.633, 15.217], [1.249, 9.547, 8.985], [6.954, 3.32, 16.573], [2.364, 9.28, 13.442], [9.441, 5.603, 17.554], [3.023, 4.635, 19.558], [2.968, 1.071, 19.084], [2.938, 2.29, 11.508], [8.06, 5.139, 15.955]]}, "notes_on_the_results": {"known_limit": "Where our DFT code holds a lanthanide's 4f shell in the core, it uses pslibrary's PAW files with an added f projector. That projector was set by agreement with VASP, so a repeat in VASP isn't wholly independent. "}, "run_times": ["melt and quench of 2 cells with the learned potential PET-MAD, 64 runs (162 atoms): 2,044 to 5,319 s each on 4 vCPUs (AMD EPYC, Intel Xeon).", "r²SCAN relaxation in our DFT code, 128 runs (162 atoms): 120 to 1,355 s each on 16 vCPUs (AMD EPYC, Intel Xeon).", "HSE06 single point in our DFT code, 4 runs (162 atoms): 487 to 841 s each on 16 vCPUs (AMD EPYC)."]}